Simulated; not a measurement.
{"formula": "BaVO3Cl", "space_group": "Pnma", "property": "large polarons", "method": {"name": "r²SCAN, by Fröhlich's model and Feynman's solution of it, from the band masses, the Born charges and the vibrations at Γ", "program": "dft", "known_error": "In our tests on six simple semiconductors and halides, the electrons' coupling lay within 20% of the value that follows from measurements in five (listed by Devreese, arXiv:cond-mat/0004497) and was half of it in CuCl (whose measured phonon we took from memory), and holes, edges of d or f bands and compounds of Pb, Bi or Po weren't tested."}, "notes": ["Masses are in electron masses, at the polar phonons' energy from each band edge, and α is the Fröhlich coupling. The model leaves out short-range forces, which can trap a carrier whatever its α.", "Here k is in the reciprocal vectors of the cell that is given.", "The remaining notes are on the crystal's structure and ground state.", "In our tests on thirteen oxides of pentavalent V, the gap in r²SCAN was from 13% narrower than the measured one to 30% wider, and more often wider."], "values": {"electron_frohlich_coupling": 5.77, "electron_polaron_binding_meV": null, "electron_polaron_mass_m_e": null, "hole_frohlich_coupling": 7.75, "hole_polaron_binding_meV": null, "hole_polaron_mass_m_e": null, "mean_longitudinal_polar_phonon_meV": 48}, "structure": {"cell": {"a": 10.516, "b": 5.271, "c": 7.387}, "sites": [["Ba", "4c", 0.1958, 0.25, 0.0972], ["V", "4c", 0.0428, 0.25, 0.5485], ["O", "4c", 0.143, 0.25, 0.7142], ["O", "8d", 0.0932, 0.5073, 0.4058], ["Cl", "4c", 0.3956, 0.25, 0.4251]], "relaxed_in": "r²SCAN", "starting_structure": "a calculated one from the Materials Project"}, "ground_state": {"method": "r²SCAN", "program": "dft", "energy_above_hull_meV_per_atom": 0, "magnetic_order": "none"}, "notes_on_the_results": {"notes": ["ε∞ is 3.81 and ε₀ is 12.7, and 1/ε∞ − 1/ε₀, as a mean over directions, is 0.179. The longitudinal polar modes that screen most lie between 20 and 85 meV. One mean stands for them only roughly.", "Electrons, at Γ: the conductivity mass is 3.3, and α uses ⟨√m⟩² = 3.2. Summed over the polar modes, α is 5.77, and with a mean phonon of 46 meV the length √(ħ/2mω) is 5.1 Å. The polaron is bound by 294 meV, and its mass is 22. By direction and band, the masses run from about 1.5 to 6.2 or more, so one mass stands for them only roughly. The polaron's binding and mass count as no value, since so strongly coupled a carrier may well trap itself and hop, which a large polaron's model doesn't describe.", "Holes, at the zone-boundary point k = (0, 0, 0.5): the conductivity mass is 3.3, and α uses ⟨√m⟩² = 5.4, over 2 bands. Summed over the polar modes, α is 7.75, and with a mean phonon of 43 meV the length √(ħ/2mω) is 4.0 Å. The polaron is bound by 399 meV, and its mass is 240. With the band's anisotropy, the coupling adds to the polaron's mass, to first order, as α = 11.97 would in a round band. The bands' mixing, which is left out, would make the polaron heavier. By direction and band, the masses run from about 1.2 to 88 or more, so one mass stands for them only roughly. The polaron's binding and mass count as no value, since so strongly coupled a carrier may well trap itself and hop, which a large polaron's model doesn't describe. At Γ the valence bands are within 0.05 eV of this edge, which a parabola with that conductivity mass wouldn't be, so the holes' values are rough.", "Each band within 0.12 eV of an edge is calculated out to 0.4 Å⁻¹ from it, and interpolated smoothly between the calculated directions. The conductivity mass is from the carriers' mean squared speed in those bands, by Boltzmann's weights. Their kT is set to two fifths of the phonons' energy, so that a parabolic band's current would be carried at that energy.", "For the coupling and the range of masses, a band is taken as a parabola in each direction, which understates α and the polaron's mass where it flattens further out. Where it doesn't reach the phonons' energy, the parabola is fitted where it comes nearest to that, and is rough. In the coupling, a split-off band counts by its Boltzmann factor at 300 K, or is left out if it's over 0.04 eV away and flat in some direction. A polaron's mass is the conductivity mass times the factor that Feynman's whole solution gives for the ellipsoid that best fits its band."]}, "run_times": {"this_property": ["r²SCAN DFPT Γ-point phonons, permittivity and Born charges with their ground state (24 atoms, 36 k-points, further k-points of its own for the field's response): 69 s on 16 vCPUs (AMD EPYC).", "r²SCAN single point with band energies, 2 runs (24 atoms, 45 k-points, bands at 56 k-points): 17 to 20 s each on 16 vCPUs (AMD EPYC).", "r²SCAN single point with band energies (24 atoms, 45 k-points, bands at 169 k-points): 42 s on 4 vCPUs (Intel Xeon).", "Together these used 31 vCPU-minutes."]}}